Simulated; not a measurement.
{"formula": "Ti2Ga", "space_group": "P6_3/mmc", "property": "a calculation that gave no result", "of": {"calculation": "magnetocrystalline anisotropy", "settings": {"functional": "r2SCAN", "self-consistent": false}}, "method": {"name": "magnetocrystalline anisotropy, for the crystal as relaxed in r²SCAN", "program": "dft"}, "notes": ["The remaining notes are on the crystal's structure and ground state.", "r²SCAN can give a metal moments that are too large, or that the real one lacks, and can choose the wrong order."], "caution": "The crystal's structure or ground state is in some doubt; see the notes after the results.", "structure": {"cell": {"a": 4.519, "c": 5.467}, "sites": [["Ti", "2a", 0, 0, 0], ["Ti", "2c", "1/3", "2/3", 0.25], ["Ga", "2d", "1/3", "2/3", 0.75]], "relaxed_in": "r²SCAN", "starting_structure": "a measured one from the Crystallography Open Database"}, "ground_state": {"method": "r²SCAN", "program": "dft", "energy_above_hull_meV_per_atom": 0, "magnetic_order": "ferromagnetic"}, "notes_on_the_results": {"notes": ["The anisotropy is not settled, since the spins' response to spin–orbit coupling could not be solved.", "The remaining notes are on the crystal's structure and ground state.", "In its magnetic order, a distortion shifts atoms by up to 0.06 Å, which is averaged out in the structure that is given."]}, "run_times": {"this_calculation": ["r²SCAN single point with force-theorem magnetic anisotropy, stopped by an error (6 atoms, 448 k-points, spin-polarised): 11 s on 16 vCPUs (AMD EPYC)."]}}